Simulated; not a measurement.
{"formula": "LaNi2GaSb", "space_group": "P4/nmm", "property": "optical response and colour of a metal", "method": {"name": "r²SCAN", "program": "dft", "known_error": "In our tests on 21 metals, its reflectance near 633 nm missed the measured one by 4 percentage points in the median, but by 19 to 28 in copper, TiN and AuAl₂, and in an earlier test by 38 in VN."}, "notes": ["The spectrum is that of independent particles, without local fields or spin–orbit coupling. The free electrons' damping isn't calculated, but taken as 0.1 eV. The transitions between bands are smeared by 0.1 eV, and their lifetimes, which would smooth peaks and dips, are left out.", "A reflectance is a flat surface's at normal incidence, and the colour is that of its mirror reflection in daylight. They and ε are means over polarisations. The film is free-standing and has that mean ε, and the sunlight is AM1.5G. The sphere is far smaller than the wavelength, and a value for a range is a mean over photon energy.", "r²SCAN misplaces the f levels of La, so the transitions from or to them are unreliable.", "The lowest plasmon is taken as the first energy at which ε₁ rises through zero with an ε₂ under 2, or under 5 if that zero is sharp. The strongest peak of energy loss can lie far higher. Over 8 eV ε₁ often grazes zero, so the plasmon can be many eV wide, and another zero could have counted. Its energy hasn't been tested against measurement."], "structure": {"origin_choice": 2, "cell": {"a": 4.334, "c": 9.961}, "sites": [["La", "2c", 0.25, 0.25, 0.2538], ["Ni", "2a", 0.75, 0.25, 0], ["Ni", "2c", 0.25, 0.25, 0.6128], ["Ga", "2b", 0.75, 0.25, 0.5], ["Sb", "2c", 0.25, 0.25, 0.8654]], "relaxed_in": "r²SCAN", "starting_structure": "a calculated one from the Open Quantum Materials Database"}, "values": {"unscreened_plasma_energy_of_free_electrons_eV": 3.86, "least_unscreened_plasma_energy_over_polarisations_eV": 2.98, "polarisation_of_plasmon_and_onset": "across c", "lowest_plasmon_eV": 14.01, "interband_onset_eV": null, "reflectance_percent": {"450 nm": 41, "550 nm": 40, "633 nm": 47, "650 nm": 48}, "permittivity_at_633_nm": {"ε1": -0.5, "ε2": 12}, "interband_ε2": {"0.5 eV": 77, "0.75 eV": 39, "1 eV": 25, "1.25 eV": 17, "1.5 eV": 15, "2 eV": 12, "3 eV": 9.0, "5 eV": 8.4}, "plasmonic_quality_−ε1/ε2_at_633_nm": 0.04, "colour_CIELAB": {"L*": 71, "a*": 3, "b*": 1, "C*": 4}, "sunlight_absorbed_by_an_opaque_piece_percent": 46, "daylight_through_a_10_nm_film_percent": 37, "width_of_hyperbolic_range_eV": 0.0, "absorption_of_a_small_sphere_in_water_um2_per_um3": {"400 to 700 nm": 20, "700 to 1350 nm": 7.8}, "mean_interband_ε2_from_800_to_2500_nm": 30}, "ground_state": {"method": "r²SCAN", "program": "dft", "energy_above_hull_meV_per_atom": 100, "magnetic_order": "none"}, "notes_on_the_results": {"notes": ["The free electrons' plasma energy is 3.86 eV (4.2 across c and 3.0 along c). The plasmon is given for light polarised across c, where the crystal conducts best. That polarisation's ε₁ first rises through zero at 1.53 eV, but with an ε₂ of 16 that is too damped to count as a plasmon. The lowest zero that is sharp, or has little loss, is the plasmon at 14.01 eV.", "Up to 8 eV, the mean ε₂ of the transitions between bands has a local peak of 12 at 4.0 eV. For light polarised across c, the ε₂ of the transitions between bands is already over 1 at 0.3 eV, the lowest energy that is looked at, so no onset is given. A clear window, in which it stays under 1 just above the plasmon, is looked for only where the plasmon lies under 5 eV.", "At 633 nm, by axis, ε is 0.57 + 14i across c and −2.6 + 9.0i along c.", "The absorption of a small sphere of it in water has no strong, clear peak between 0.5 and 5 eV, but rises to 53 μm² per μm³ by 5 eV. The sphere's plasmon needs ε₁ near −3.5 and a small ε₂.", "From 4.76 eV to 5.35 eV, ε₁ is negative for one polarisation and positive for another, and that is the widest of several such stretches. But to count as hyperbolic it has to be larger in size than ε₂ in both, and no such range is 0.05 eV wide. Within that stretch it comes nearest at 5.16 eV, where ε is −0.60 + 8.1i across c and 1.8 + 8.7i along c."]}, "run_times": {"this_property": ["r²SCAN single point with independent-particle optics (10 atoms, 294 k-points, 147-point k-mesh for the optics, 177 bands, k·p interpolation between the k-points): 3.2 min on 4 vCPUs (Intel Xeon)."]}}